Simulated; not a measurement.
{"formula": "CaCuP", "space_group": "P-6m2", "property": "relaxed structure and formation energy", "method": {"name": "r²SCAN", "program": "dft", "known_error": "On compounds other than oxides and halides in our tests, it missed measured formation enthalpies by 0.06 eV per atom and volumes by 1.6% on average. Its competing phases and elements may have used any of our builds. Put on one zero, their energies agreed within 0.13 meV per atom in nine of ten, but about one magnetic run in fifty ended in another state."}, "notes": ["A learned potential took the relaxation's first steps, and DFT finished it. No distortion of lower symmetry was looked for, except any that an order of spins or orbitals brings, so the crystal may be unstable against one.", "The hull is built from a list of measured and predicted phases of these elements, in the same method. Most of those were relaxed by a learned potential and then loosely by DFT, which in a few left the potential's cell as it was.", "In our tests the cohesive energies of 22 transition metals missed by 0.4 eV per atom on average, and a compound carries its elements' errors in proportion.", "The states at the Fermi level are averaged over about 0.1 eV.", "The formation energy is relative to fcc Ca, fcc Cu and black P (measured enthalpies usually start from red P or else from white P, which lies higher)."], "caution": "Some of these results are doubtful; see the notes after them.", "values": {"formation_energy_eV_per_atom": -0.964, "energy_above_hull_meV_per_atom": 33, "cohesive_energy_eV_per_atom": 4.08, "band_gap_eV": 0.0, "states_at_fermi_level_per_eV_per_atom": 0.28, "unenhanced_sommerfeld_coefficient_mJ_per_K2_per_mol_of_atoms": 0.66, "density_g_per_cm3": 4.02, "volume_Å3_per_atom": 18.52, "magnetic_order": "none", "dimensions_of_bonding": 3, "is_polar": false, "nearest_neighbours_Å": {"Cu–P": 2.29, "Ca–Cu": 3.07}, "neighbours": {"Ca": "6 Cu at 3.07 Å and 6 P at 3.07 Å [CaP₆ trigonal prism]", "Cu": "3 P at 2.29 Å and 6 Ca at 3.07 Å [CuP₃ trigonal plane]", "P": "3 Cu at 2.29 Å and 6 Ca at 3.07 Å"}, "shortest_distances_of_other_pairs_Å": {"Ca–Ca": 3.96, "Cu–Cu": 3.96}, "lowest_mixture_of_other_formulas": [{"formula": "Ca4P3", "space_group": "Pbam", "share_of_atoms": 0.467, "formation_energy_eV_per_atom": -1.341, "structure_is_by_analogy": true}, {"formula": "CaCu4P2", "space_group": "P4_2/mnm", "share_of_atoms": 0.467, "formation_energy_eV_per_atom": -0.514, "structure_is_from": "the Materials Project"}, {"formula": "Cu", "share_of_atoms": 0.067}], "energy_above_that_mixture_meV_per_atom": -98}, "measured": ["Measured on CaCuP (hexagonal, planar Cu-P sheets, P63/mmc): band gap 0.9 eV (film, optical transmission and reflection).", "Measured on CaCuP (hexagonal, planar Cu-P sheets, P63/mmc): optical gap 2.5 eV (film, optical transmission and reflection)."], "structure": {"cell": {"a": 3.962, "c": 4.087}, "sites": [["Ca", "1a", 0, 0, 0], ["Cu", "1d", "1/3", "2/3", 0.5], ["P", "1f", "2/3", "1/3", 0.5]], "relaxed_in": "r²SCAN", "before_relaxation": {"source": "a calculated one from the Alexandria database", "space_group": "P-6m2", "cell": {"a": 3.991, "c": 4.102}, "sites": [["Ca", "1a", 0, 0, 0], ["Cu", "1d", "1/3", "2/3", 0.5], ["P", "1f", "2/3", "1/3", 0.5]]}}, "notes_on_the_results": {"notes": ["Through its 6 P, Ca shares faces with 2 Ca, edges with 6 Ca and 6 Cu, and corners with 12 Ca (Ca–P–Ca 136°) and 6 Cu. Through its 3 P, Cu shares edges with 6 Ca, and corners with 6 Ca and 6 Cu (Cu–P–Cu 120°).", "The crystal lies 33 meV per atom above another structure of this formula, one from the Materials Project in space group P6_3/mmc. That structure has a formation energy of −0.997 eV per atom and 18.4 Å³ per atom, and is listed with 6 atoms in its primitive cell. On its own mesh of k-points, that structure's gap is zero in r²SCAN.", "No lower state came from starting with parallel spins.", "Its electrons could fill whole bands, but these overlap the next by at least 0.91 eV."]}, "run_times": {"relaxation_and_ground_state": ["The learned potential PET-MAD, first guess at the structure, which DFT may not use (3 atoms): 10 s on 4 vCPUs (Intel Xeon).", "r²SCAN single point, 4 runs (3 atoms): from 6 s (6×6×6 k-mesh, spin-polarised) to 8 s (9×9×9 k-mesh, spin-polarised, light settings) on 4 vCPUs (AMD EPYC), summing to 28 s.", "r²SCAN relaxation (3 atoms, 900 k-points, 4 steps): 7 s on 4 vCPUs (AMD EPYC).", "r²SCAN relaxation (3 atoms, 4,624 k-points, 4 steps): 10 s on 16 vCPUs (AMD EPYC).", "r²SCAN single point with band energies (3 atoms, 10×10×10 k-mesh, bands at 317 k-points): 14 s on 4 vCPUs (AMD EPYC).", "Together these used 6.6 vCPU-minutes."]}}